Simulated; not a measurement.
{"formula": "InGa", "space_group": "Pmmm", "property": "optical response and colour of a metal", "method": {"name": "r²SCAN", "program": "dft", "known_error": "In our tests on 21 metals, its reflectance near 633 nm missed the measured one by 4 percentage points in the median, but by 19 to 28 in copper, TiN and AuAl₂, and in an earlier test by 38 in VN."}, "notes": ["The spectrum is that of independent particles, without local fields or spin–orbit coupling. The free electrons' damping isn't calculated, but taken as 0.1 eV. The transitions between bands are smeared by 0.1 eV, and their lifetimes, which would smooth peaks and dips, are left out.", "A reflectance is a flat surface's at normal incidence, and the colour is that of its mirror reflection in daylight. They and ε are means over polarisations. The film is free-standing and has that mean ε, and the sunlight is AM1.5G. The sphere is far smaller than the wavelength, and a value for a range is a mean over photon energy.", "The lowest plasmon is taken as the first energy at which ε₁ rises through zero with an ε₂ under 2, or under 5 if that zero is sharp. The strongest peak of energy loss can lie far higher. Over 8 eV ε₁ often grazes zero, so the plasmon can be many eV wide, and another zero could have counted. Its energy hasn't been tested against measurement."], "structure": {"cell": {"a": 3.194, "b": 3.291, "c": 4.213}, "sites": [["In", "1a", 0, 0, 0], ["Ga", "1h", 0.5, 0.5, 0.5]], "relaxed_in": "r²SCAN", "starting_structure": "a calculated one from the Alexandria database"}, "values": {"unscreened_plasma_energy_of_free_electrons_eV": 11.09, "least_unscreened_plasma_energy_over_polarisations_eV": 10.81, "polarisation_of_plasmon_and_onset": "none, as they are those of the mean ε", "lowest_plasmon_eV": 12.1, "interband_onset_eV": null, "reflectance_percent": {"450 nm": 91, "550 nm": 91, "633 nm": 90, "650 nm": 90}, "permittivity_at_633_nm": {"ε1": -50, "ε2": 21}, "interband_ε2": {"0.5 eV": 96, "0.75 eV": 48, "1 eV": 44, "1.25 eV": 36, "1.5 eV": 36, "2 eV": 17, "3 eV": 4.8, "5 eV": 0.98}, "plasmonic_quality_−ε1/ε2_at_633_nm": 2.4, "colour_CIELAB": {"L*": 96, "a*": 0, "b*": 0, "C*": 0}, "sunlight_absorbed_by_an_opaque_piece_percent": 10, "daylight_through_a_10_nm_film_percent": 11, "width_of_hyperbolic_range_eV": 0.0, "absorption_of_a_small_sphere_in_water_um2_per_um3": {"400 to 700 nm": 3.0, "700 to 1350 nm": 1.0}, "mean_interband_ε2_from_800_to_2500_nm": 48}, "ground_state": {"method": "r²SCAN", "program": "dft", "energy_above_hull_meV_per_atom": 105, "magnetic_order": "none"}, "notes_on_the_results": {"notes": ["The free electrons' plasma energy is 11.09 eV (11.3 along a, 11.2 along b and 10.8 along c). With the transitions between bands, the lowest plasmon lies at 12.10 eV, where the mean ε₁ rises through zero and ε₂, with the free electrons' part, is 0.06.", "Up to 8 eV, the mean ε₂ of the transitions between bands has a local peak of 97 at 0.5 eV. It is already over 1 at 0.3 eV, the lowest energy that is looked at, so no onset is given. A clear window, in which it stays under 1 just above the plasmon, is looked for only where the plasmon lies under 5 eV.", "At 633 nm, depending on the polarisation, it reflects 92% along a, 89% along b and 89% along c, a contrast of 3 points.", "The absorption of a small sphere of it in water has no strong, clear peak between 0.5 and 5 eV, but rises to 41 μm² per μm³ by 5 eV. The sphere's plasmon needs ε₁ near −3.5 and a small ε₂.", "The remaining notes are on the crystal's structure and ground state.", "The crystal's structure is within 0.1 Å of space group P4/mmm.", "Another structure of this formula, one from Alexandria in space group P2_1/m, lies 44 meV per atom below the crystal."]}, "run_times": {"this_property": ["r²SCAN single point with independent-particle optics (2 atoms, 1,260 k-points, 315-point k-mesh for the optics, 29 bands, k·p interpolation between the k-points): 42 s on 4 vCPUs (Intel Xeon)."]}}